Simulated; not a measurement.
{"series": "dissociative adsorption, as the face changes (reaction: Si₂Cl₆(g) → Si₂Cl₅* + Cl*; crystal: Si; cover of the other sites: H)", "what_changes": "the face", "about": "These values are gathered from the members' own records, and the series may have further members that aren't given here. A pair of members is compared in the methods that have both. The methods disagree on it if two put it in opposite orders, each by more than any stated margin, and it's otherwise too close to tell if one is within that margin. Signs are counted likewise. A percentage is null where the mean size is within the margin. Agreement between methods doesn't show that they're right.", "quantities": [{"quantity": "the barrier from the lowest earlier minimum on the surface to the saddle, in eV", "methods_and_checks": ["Plane-wave PAW DFT on slabs in VASP 6.6.1, with no zero-point terms. A learned potential proposed the structures, r²SCAN+rVV10 converged them, and any other method is a single point on those. This sort of step missed our check against measurements. Against 3 measured activation energies of hydrides' and HCl's sticking on Si(001) and Ge(001), with zero-point terms added and the lowest of our mechanisms for each, r²SCAN+rVV10 was off by 0.33 eV on average (98% of their mean size), and too low in each. On the same structures the error was 0.26 eV (77%) in HSE06-D3(BJ), 0.21 eV (62%) in rev-vdW-DF2, 0.19 eV (57%) in RPBE. An apparent activation energy of sticking is only a rough measure of the saddle's energy from the gas. These checks, and any counts of repeated searches, are from calculations in our DFT code, another code. On our DFT code's structures for 81 cases, VASP's barriers and energies differed from that code's by a mean 0.016 eV in r²SCAN+rVV10 (1.4% of their mean size), by 0.009 eV or less in HSE06-D3(BJ) and RPBE (under 1%), and by 0.031 eV in rev-vdW-DF2 (3%). In the 38 quickest of 64 cases that were repeated whole, r²SCAN+rVV10's values differed by a median 0.013 eV (1%). But three of those searches ended with another path or site, and had values up to fourfold, or 1.5 eV, apart. RPBE has no dispersion term, so can put a state that dispersion binds, as it does a large adsorbed molecule, far too high. The methods' agreement is therefore also counted without it. A value “on a cluster” is a hybrid's on the slab, corrected to the named method on a cluster that is cut from it, and so isn't independent of that hybrid's."], "members": [{"member": "(001)-2×1, at the two atoms of one dimer (bare Si and bare Si)", "r²SCAN+rVV10": 0.21, "HSE06-D3(BJ)": 0.19, "rev-vdW-DF2": 0.12, "RPBE": 0.62, "ωB97M-V on a cluster": 0.26}, {"member": "(110), at two bonded surface atoms (bare Si and bare Si)", "r²SCAN+rVV10": 0.28, "HSE06-D3(BJ)": 0.27, "rev-vdW-DF2": 0.25, "RPBE": 0.55, "ωB97M-V on a cluster": 0.32}], "agreement": {"margin": 0.03, "all methods but RPBE and ωB97M-V on a cluster": {"on_each_member's_sign": {"agree": 2, "disagree": 0}, "on_each_pair's_order": {"agree": 1, "disagree": 0}}, "all methods": {"on_each_member's_sign": {"agree": 2, "disagree": 0}, "on_each_pair's_order": {"agree": 0, "disagree": 1}}, "HSE06-D3(BJ) against r²SCAN+rVV10": {"on_each_member's_sign": {"agree": 2, "disagree": 0}, "on_each_pair's_order": {"agree": 1, "disagree": 0}, "mean_difference": -0.015, "mean_absolute_difference_as_percent_of_the_mean_size": 6.1, "mean_absolute_difference_in_changes_between_members_as_percent_of_their_mean_size": 14.3}, "rev-vdW-DF2 against r²SCAN+rVV10": {"on_each_member's_sign": {"agree": 2, "disagree": 0}, "on_each_pair's_order": {"agree": 1, "disagree": 0}, "mean_difference": -0.06, "mean_absolute_difference_as_percent_of_the_mean_size": 24.5, "mean_absolute_difference_in_changes_between_members_as_percent_of_their_mean_size": 85.7}, "RPBE against r²SCAN+rVV10": {"on_each_member's_sign": {"agree": 2, "disagree": 0}, "on_each_pair's_order": {"agree": 0, "disagree": 1}, "mean_difference": 0.34, "mean_absolute_difference_as_percent_of_the_mean_size": 138.8, "mean_absolute_difference_in_changes_between_members_as_percent_of_their_mean_size": 200.0}, "ωB97M-V on a cluster against r²SCAN+rVV10": {"on_each_member's_sign": {"agree": 2, "disagree": 0}, "on_each_pair's_order": {"agree": 1, "disagree": 0}, "mean_difference": 0.045, "mean_absolute_difference_as_percent_of_the_mean_size": 18.4, "mean_absolute_difference_in_changes_between_members_as_percent_of_their_mean_size": 14.3}}}, {"quantity": "the largest rise on the whole way from the reactants to the products, any desorption included, in eV", "methods_and_checks": ["Plane-wave PAW DFT on slabs in VASP 6.6.1, with no zero-point terms. A learned potential proposed the structures, r²SCAN+rVV10 converged them, and any other method is a single point on those. This sort of step missed our check against measurements. Against 3 measured activation energies of hydrides' and HCl's sticking on Si(001) and Ge(001), with zero-point terms added and the lowest of our mechanisms for each, r²SCAN+rVV10 was off by 0.33 eV on average (98% of their mean size), and too low in each. On the same structures the error was 0.26 eV (77%) in HSE06-D3(BJ), 0.21 eV (62%) in rev-vdW-DF2, 0.19 eV (57%) in RPBE. An apparent activation energy of sticking is only a rough measure of the saddle's energy from the gas. These checks, and any counts of repeated searches, are from calculations in our DFT code, another code. On our DFT code's structures for 81 cases, VASP's barriers and energies differed from that code's by a mean 0.016 eV in r²SCAN+rVV10 (1.4% of their mean size), by 0.009 eV or less in HSE06-D3(BJ) and RPBE (under 1%), and by 0.031 eV in rev-vdW-DF2 (3%). In the 38 quickest of 64 cases that were repeated whole, r²SCAN+rVV10's values differed by a median 0.013 eV (1%). But three of those searches ended with another path or site, and had values up to fourfold, or 1.5 eV, apart. RPBE has no dispersion term, so can put a state that dispersion binds, as it does a large adsorbed molecule, far too high. The methods' agreement is therefore also counted without it. A value “on a cluster” is a hybrid's on the slab, corrected to the named method on a cluster that is cut from it, and so isn't independent of that hybrid's."], "members": [{"member": "(001)-2×1, at the two atoms of one dimer (bare Si and bare Si)", "r²SCAN+rVV10": 0.21, "HSE06-D3(BJ)": 0.19, "rev-vdW-DF2": 0.12, "RPBE": 1.13, "ωB97M-V on a cluster": 0.26}, {"member": "(110), at two bonded surface atoms (bare Si and bare Si)", "r²SCAN+rVV10": 0.28, "HSE06-D3(BJ)": 0.27, "rev-vdW-DF2": 0.25, "RPBE": 0.81, "ωB97M-V on a cluster": 0.32}], "agreement": {"margin": 0.03, "all methods but RPBE and ωB97M-V on a cluster": {"on_each_member's_sign": {"agree": 2, "disagree": 0}, "on_each_pair's_order": {"agree": 1, "disagree": 0}}, "all methods": {"on_each_member's_sign": {"agree": 2, "disagree": 0}, "on_each_pair's_order": {"agree": 0, "disagree": 1}}, "HSE06-D3(BJ) against r²SCAN+rVV10": {"on_each_member's_sign": {"agree": 2, "disagree": 0}, "on_each_pair's_order": {"agree": 1, "disagree": 0}, "mean_difference": -0.015, "mean_absolute_difference_as_percent_of_the_mean_size": 6.1, "mean_absolute_difference_in_changes_between_members_as_percent_of_their_mean_size": 14.3}, "rev-vdW-DF2 against r²SCAN+rVV10": {"on_each_member's_sign": {"agree": 2, "disagree": 0}, "on_each_pair's_order": {"agree": 1, "disagree": 0}, "mean_difference": -0.06, "mean_absolute_difference_as_percent_of_the_mean_size": 24.5, "mean_absolute_difference_in_changes_between_members_as_percent_of_their_mean_size": 85.7}, "RPBE against r²SCAN+rVV10": {"on_each_member's_sign": {"agree": 2, "disagree": 0}, "on_each_pair's_order": {"agree": 0, "disagree": 1}, "mean_difference": 0.725, "mean_absolute_difference_as_percent_of_the_mean_size": 295.9, "mean_absolute_difference_in_changes_between_members_as_percent_of_their_mean_size": 557.1}, "ωB97M-V on a cluster against r²SCAN+rVV10": {"on_each_member's_sign": {"agree": 2, "disagree": 0}, "on_each_pair's_order": {"agree": 1, "disagree": 0}, "mean_difference": 0.045, "mean_absolute_difference_as_percent_of_the_mean_size": 18.4, "mean_absolute_difference_in_changes_between_members_as_percent_of_their_mean_size": 14.3}}}, {"quantity": "the saddle's energy from the gas, in eV", "methods_and_checks": ["Plane-wave PAW DFT on slabs in VASP 6.6.1, with no zero-point terms. A learned potential proposed the structures, r²SCAN+rVV10 converged them, and any other method is a single point on those. This sort of step missed our check against measurements. Against 3 measured activation energies of hydrides' and HCl's sticking on Si(001) and Ge(001), with zero-point terms added and the lowest of our mechanisms for each, r²SCAN+rVV10 was off by 0.33 eV on average (98% of their mean size), and too low in each. On the same structures the error was 0.26 eV (77%) in HSE06-D3(BJ), 0.21 eV (62%) in rev-vdW-DF2, 0.19 eV (57%) in RPBE. An apparent activation energy of sticking is only a rough measure of the saddle's energy from the gas. These checks, and any counts of repeated searches, are from calculations in our DFT code, another code. On our DFT code's structures for 81 cases, VASP's barriers and energies differed from that code's by a mean 0.016 eV in r²SCAN+rVV10 (1.4% of their mean size), by 0.009 eV or less in HSE06-D3(BJ) and RPBE (under 1%), and by 0.031 eV in rev-vdW-DF2 (3%). In the 38 quickest of 64 cases that were repeated whole, r²SCAN+rVV10's values differed by a median 0.013 eV (1%). But three of those searches ended with another path or site, and had values up to fourfold, or 1.5 eV, apart. RPBE has no dispersion term, so can put a state that dispersion binds, as it does a large adsorbed molecule, far too high. The methods' agreement is therefore also counted without it. A value “on a cluster” is a hybrid's on the slab, corrected to the named method on a cluster that is cut from it, and so isn't independent of that hybrid's."], "members": [{"member": "(001)-2×1, at the two atoms of one dimer (bare Si and bare Si)", "r²SCAN+rVV10": -0.29, "HSE06-D3(BJ)": -0.55, "rev-vdW-DF2": -0.41, "RPBE": 1.13, "ωB97M-V on a cluster": -0.4}, {"member": "(110), at two bonded surface atoms (bare Si and bare Si)", "r²SCAN+rVV10": -0.14, "HSE06-D3(BJ)": -0.33, "rev-vdW-DF2": -0.21, "RPBE": 0.81, "ωB97M-V on a cluster": -0.23}], "agreement": {"margin": 0.03, "all methods but RPBE and ωB97M-V on a cluster": {"on_each_member's_sign": {"agree": 2, "disagree": 0}, "on_each_pair's_order": {"agree": 1, "disagree": 0}}, "all methods": {"on_each_member's_sign": {"agree": 0, "disagree": 2}, "on_each_pair's_order": {"agree": 0, "disagree": 1}}, "HSE06-D3(BJ) against r²SCAN+rVV10": {"on_each_member's_sign": {"agree": 2, "disagree": 0}, "on_each_pair's_order": {"agree": 1, "disagree": 0}, "mean_difference": -0.225, "mean_absolute_difference_as_percent_of_the_mean_size": 104.7, "mean_absolute_difference_in_changes_between_members_as_percent_of_their_mean_size": 46.7}, "rev-vdW-DF2 against r²SCAN+rVV10": {"on_each_member's_sign": {"agree": 2, "disagree": 0}, "on_each_pair's_order": {"agree": 1, "disagree": 0}, "mean_difference": -0.095, "mean_absolute_difference_as_percent_of_the_mean_size": 44.2, "mean_absolute_difference_in_changes_between_members_as_percent_of_their_mean_size": 33.3}, "RPBE against r²SCAN+rVV10": {"on_each_member's_sign": {"agree": 0, "disagree": 2}, "on_each_pair's_order": {"agree": 0, "disagree": 1}, "mean_difference": 1.19, "mean_absolute_difference_as_percent_of_the_mean_size": 551.2, "mean_absolute_difference_in_changes_between_members_as_percent_of_their_mean_size": 313.3}, "ωB97M-V on a cluster against r²SCAN+rVV10": {"on_each_member's_sign": {"agree": 2, "disagree": 0}, "on_each_pair's_order": {"agree": 1, "disagree": 0}, "mean_difference": -0.1, "mean_absolute_difference_as_percent_of_the_mean_size": 46.5, "mean_absolute_difference_in_changes_between_members_as_percent_of_their_mean_size": 13.3}}}, {"quantity": "the adsorption energy, in eV", "methods_and_checks": ["Plane-wave PAW DFT on slabs in VASP 6.6.1, with no zero-point terms. A learned potential proposed the structures, r²SCAN+rVV10 converged them, and any other method is a single point on those. This sort of step missed our check against measurements. Against 3 measured activation energies of hydrides' and HCl's sticking on Si(001) and Ge(001), with zero-point terms added and the lowest of our mechanisms for each, r²SCAN+rVV10 was off by 0.33 eV on average (98% of their mean size), and too low in each. On the same structures the error was 0.26 eV (77%) in HSE06-D3(BJ), 0.21 eV (62%) in rev-vdW-DF2, 0.19 eV (57%) in RPBE. An apparent activation energy of sticking is only a rough measure of the saddle's energy from the gas. These checks, and any counts of repeated searches, are from calculations in our DFT code, another code. On our DFT code's structures for 81 cases, VASP's barriers and energies differed from that code's by a mean 0.016 eV in r²SCAN+rVV10 (1.4% of their mean size), by 0.009 eV or less in HSE06-D3(BJ) and RPBE (under 1%), and by 0.031 eV in rev-vdW-DF2 (3%). In the 38 quickest of 64 cases that were repeated whole, r²SCAN+rVV10's values differed by a median 0.013 eV (1%). But three of those searches ended with another path or site, and had values up to fourfold, or 1.5 eV, apart. RPBE has no dispersion term, so can put a state that dispersion binds, as it does a large adsorbed molecule, far too high. The methods' agreement is therefore also counted without it. A value “on a cluster” is a hybrid's on the slab, corrected to the named method on a cluster that is cut from it, and so isn't independent of that hybrid's."], "members": [{"member": "(001)-2×1, at the two atoms of one dimer (bare Si and bare Si)", "r²SCAN+rVV10": -0.49, "HSE06-D3(BJ)": -0.74, "rev-vdW-DF2": -0.53, "RPBE": 0.51, "ωB97M-V on a cluster": -0.66}, {"member": "(110), at two bonded surface atoms (bare Si and bare Si)", "r²SCAN+rVV10": -0.43, "HSE06-D3(BJ)": -0.6, "rev-vdW-DF2": -0.45, "RPBE": 0.25, "ωB97M-V on a cluster": -0.55}], "agreement": {"margin": 0.03, "all methods but RPBE and ωB97M-V on a cluster": {"on_each_member's_sign": {"agree": 2, "disagree": 0}, "on_each_pair's_order": {"agree": 1, "disagree": 0}}, "all methods": {"on_each_member's_sign": {"agree": 0, "disagree": 2}, "on_each_pair's_order": {"agree": 0, "disagree": 1}}, "HSE06-D3(BJ) against r²SCAN+rVV10": {"on_each_member's_sign": {"agree": 2, "disagree": 0}, "on_each_pair's_order": {"agree": 1, "disagree": 0}, "mean_difference": -0.21, "mean_absolute_difference_as_percent_of_the_mean_size": 45.7, "mean_absolute_difference_in_changes_between_members_as_percent_of_their_mean_size": 133.3}, "rev-vdW-DF2 against r²SCAN+rVV10": {"on_each_member's_sign": {"agree": 2, "disagree": 0}, "on_each_pair's_order": {"agree": 1, "disagree": 0}, "mean_difference": -0.03, "mean_absolute_difference_as_percent_of_the_mean_size": 6.5, "mean_absolute_difference_in_changes_between_members_as_percent_of_their_mean_size": 33.3}, "RPBE against r²SCAN+rVV10": {"on_each_member's_sign": {"agree": 0, "disagree": 2}, "on_each_pair's_order": {"agree": 0, "disagree": 1}, "mean_difference": 0.84, "mean_absolute_difference_as_percent_of_the_mean_size": 182.6, "mean_absolute_difference_in_changes_between_members_as_percent_of_their_mean_size": 533.3}, "ωB97M-V on a cluster against r²SCAN+rVV10": {"on_each_member's_sign": {"agree": 2, "disagree": 0}, "on_each_pair's_order": {"agree": 1, "disagree": 0}, "mean_difference": -0.145, "mean_absolute_difference_as_percent_of_the_mean_size": 31.5, "mean_absolute_difference_in_changes_between_members_as_percent_of_their_mean_size": 83.3}}}, {"quantity": "the reaction energy, in eV", "methods_and_checks": ["Plane-wave PAW DFT on slabs in VASP 6.6.1, with no zero-point terms. A learned potential proposed the structures, r²SCAN+rVV10 converged them, and any other method is a single point on those. This sort of step missed our check against measurements. Against 3 measured activation energies of hydrides' and HCl's sticking on Si(001) and Ge(001), with zero-point terms added and the lowest of our mechanisms for each, r²SCAN+rVV10 was off by 0.33 eV on average (98% of their mean size), and too low in each. On the same structures the error was 0.26 eV (77%) in HSE06-D3(BJ), 0.21 eV (62%) in rev-vdW-DF2, 0.19 eV (57%) in RPBE. An apparent activation energy of sticking is only a rough measure of the saddle's energy from the gas. These checks, and any counts of repeated searches, are from calculations in our DFT code, another code. On our DFT code's structures for 81 cases, VASP's barriers and energies differed from that code's by a mean 0.016 eV in r²SCAN+rVV10 (1.4% of their mean size), by 0.009 eV or less in HSE06-D3(BJ) and RPBE (under 1%), and by 0.031 eV in rev-vdW-DF2 (3%). In the 38 quickest of 64 cases that were repeated whole, r²SCAN+rVV10's values differed by a median 0.013 eV (1%). But three of those searches ended with another path or site, and had values up to fourfold, or 1.5 eV, apart. RPBE has no dispersion term, so can put a state that dispersion binds, as it does a large adsorbed molecule, far too high. The methods' agreement is therefore also counted without it. A value “on a cluster” is a hybrid's on the slab, corrected to the named method on a cluster that is cut from it, and so isn't independent of that hybrid's."], "members": [{"member": "(001)-2×1, at the two atoms of one dimer (bare Si and bare Si)", "r²SCAN+rVV10": -2.75, "HSE06-D3(BJ)": -3.04, "rev-vdW-DF2": -2.64, "RPBE": -1.37, "ωB97M-V on a cluster": -2.92}, {"member": "(110), at two bonded surface atoms (bare Si and bare Si)", "r²SCAN+rVV10": -2.41, "HSE06-D3(BJ)": -2.66, "rev-vdW-DF2": -2.32, "RPBE": -0.89}], "agreement": {"margin": 0.03, "all methods but RPBE and ωB97M-V on a cluster": {"on_each_member's_sign": {"agree": 2, "disagree": 0}, "on_each_pair's_order": {"agree": 1, "disagree": 0}}, "all methods": {"on_each_member's_sign": {"agree": 2, "disagree": 0}, "on_each_pair's_order": {"agree": 1, "disagree": 0}}, "HSE06-D3(BJ) against r²SCAN+rVV10": {"on_each_member's_sign": {"agree": 2, "disagree": 0}, "on_each_pair's_order": {"agree": 1, "disagree": 0}, "mean_difference": -0.27, "mean_absolute_difference_as_percent_of_the_mean_size": 10.5, "mean_absolute_difference_in_changes_between_members_as_percent_of_their_mean_size": 11.8}, "rev-vdW-DF2 against r²SCAN+rVV10": {"on_each_member's_sign": {"agree": 2, "disagree": 0}, "on_each_pair's_order": {"agree": 1, "disagree": 0}, "mean_difference": 0.1, "mean_absolute_difference_as_percent_of_the_mean_size": 3.9, "mean_absolute_difference_in_changes_between_members_as_percent_of_their_mean_size": 5.9}, "RPBE against r²SCAN+rVV10": {"on_each_member's_sign": {"agree": 2, "disagree": 0}, "on_each_pair's_order": {"agree": 1, "disagree": 0}, "mean_difference": 1.45, "mean_absolute_difference_as_percent_of_the_mean_size": 56.2, "mean_absolute_difference_in_changes_between_members_as_percent_of_their_mean_size": 41.2}}}]}